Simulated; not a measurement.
{"film": "amorphous In–Ga–Zn oxide (In:Ga:Zn = 1:3:2)", "defect": "one added F", "series": "Added F atoms in amorphous In–Ga–Zn oxide (In:Ga:Zn = 1:3:2), from site to site", "method": "Plane-wave PAW DFT in our DFT code, at the one k-point (¼, ¼, ¼) and at the film's own fixed lattice. r²SCAN found the structures, with the middle of a smooth cutoff at 330 eV in the searches and then at 540 eV. HSE06, DD-PBE0 and HISS are single points at those structures, at 510 eV. DD-PBE0 has 1/ε∞ = 0.294 of exact exchange, by the film's calculated ε∞, and HISS is a double range-separated hybrid. An even number of electrons was relaxed without spin, and then tested for a lower magnetic state in r²SCAN, but not in the hybrids. \"HSE06, relaxed\" is no single point, but has each structure converged again in HSE06. At each charge DFT relaxed starting structures about the site. Where a first round of those gave a form of the wanted sort, with an even number of electrons, a learned potential proposed more. The lowest form of that sort was taken, which needn't be the lowest in the cell. Where hops were searched, it then settled, step by step, into any lower minimum that it reaches with its charge kept, either over less than 0.2 eV or, if that minimum is no hop away, by a way no higher than its lowest hop. The film wasn't annealed about it. Only the ion F⁻ was searched, between the film's atoms or in the place of an O that it pushes out. The first starts lay within about 3.5 Å of the chosen O, and were followed wherever they relaxed to. A formation energy has the Fermi level at the same method's conduction edge, counts F from ½F₂ at rest, and has Kumagai and Oba's correction for a charge's images. The edges are from a 2×2×2 mesh through Γ. Electrons that spread over more than a quarter of the atoms are the band's, and give no value. Atoms' charges and spins, lengths and harmonic wavenumbers are r²SCAN's, the last with all but the defect's own atoms held. A free energy adds the ideal gases, those atoms' modes and an O₂'s spin states, less the chosen O's three modes for each O of the film that those atoms include or replace, and no other change in the film's vibrations or edges. To see whether the glass itself had relaxed, each of r²SCAN's forms was undone and relaxed, which can miss a gain. A form one hop away wasn't, and may include one. It's the end of a hop that was recorded, and others may end lower. In, Ga and Zn count as bonded to O, F or N within 2.65, 2.35 and 2.5 Å, and to Cl within 0.35 more. Two anions are bonded within 2.1 Å, or 2.3 with Cl. A metal's count of O leaves out an added O₂. Its bond to O is broken or made if it passes that length by 0.15 Å on both sides. Coordinates are in Å from the middle of the defect's anions, or from the O that has most of a lone hole, as are a form's distances to the chosen site and to other forms. The film's change leaves out any atom that is added or taken out, with its bonds.", "film's_making": "The film is modelled by 8 cubic, periodic and stoichiometric cells of 168 atoms, with no surface and no hydrogen of their own. A learned potential cooled each from a melt, at 10 K/ps from 1,900 to 700 K, at no pressure. r²SCAN relaxed the cells to zero pressure, though a cube keeps a shear stress of about 1 GPa, and aged them: it put a vacancy (neutral, and +2) or a proton at each O, or a hydride beside each metal atom, relaxed, undid that and relaxed again, and kept any form that was over 0.04 eV lower with no O–O or metal–metal bond. A wider search can still find lower ones. A sputtered or ALD film isn't made so, and its structure may differ.", "known_errors": "At 30 sites of ten such defects in three compositions, r²SCAN's search was repeated with up to twice the starts and other random shakes. Of their 55 forms, 51 kept their energy within 0.05 eV. The other four differed by 0.3 to 0.5 eV (20 to 35% of r²SCAN's mean gap), two each way, so a search can miss a lower form. In cells four times as large, relaxed again in r²SCAN at the lower cutoff and with no new search, 55 formation energies moved by 0.13 eV, and 39 levels by 0.12 (root mean squares; both about 9% of that gap). Those of charged added O, of two holes and of two trapped electrons moved by up to 0.5. At the same structures, 16 r²SCAN levels differed in VASP by 0.04 eV, and 47 formation energies by 0.08 (root mean squares; 3 and 6% of that gap).", "lab_check": "No energy or level of this defect in an amorphous film was compared with a measurement, so those and their trends with composition are unchecked. In crystals, the enthalpies of making ZnF₂ and GaF₃ from their metals' oxides and F₂, with O₂ given off, were compared with measured ones, at 298 K and with r²SCAN's harmonic modes. HSE06's were 2.5% off (0.05 eV for each F; a root mean square), within our bar of 0.2 eV, r²SCAN's and DD-PBE0's 3%, and HISS's 6%. HSE06's gap of amorphous InGaZnO₄ is 21% under measured ones, and DD-PBE0's and HISS's are 8 to 9% over.", "cell": {"atoms": "In12 Ga36 Zn24 O96", "side_Å": 12.82, "film's_density_g/cm³": 5.48}, "site": "cell 1, site 145, an O that was chosen at random, apart from its cell's others", "cell's_gap_eV": {"r²SCAN": 1.62, "HSE06": 2.77, "DD-PBE0": 3.9, "HISS": 3.68, "HSE06, relaxed": 2.83}, "calculated_static_permittivity_in_the_correction": 11.3, "charges": [{"charge": "−1", "starting_structures": "45", "it_is": "a fluoride ion", "its_anions": [{"atom": "F", "its_metals_(and_how_many_O_each_has)": "Ga at 1.93 Å (4 O), Zn at 2.34 Å (4 O)", "Bader_charge_e": -0.81}], "from_the_chosen_site_Å": 3.8, "film's_change": {"furthest_move": "O by 0.39 Å"}, "atoms_within_3.5_Å_xyz": "F 0.00 0.00 0.00; Ga 1.69 0.41 0.84; Zn -0.29 2.26 -0.51; Zn -1.73 -1.54 -0.98; O 0.95 2.21 0.92; O -0.50 -0.84 -2.46; O 1.81 -1.54 1.20; Zn 1.42 0.02 -2.26; O 2.62 0.72 -0.85; Ga 1.22 -2.65 -0.17; O -0.62 -2.85 -0.05; O -2.13 1.87 -1.09; O 0.28 1.88 -2.37; O 0.71 0.34 3.02; Zn -1.44 0.88 -2.64; O 2.05 -1.91 -1.62; O -3.27 -0.76 0.04", "its_own_atoms'_wavenumbers_cm⁻¹": [382, 247, 186], "formation_energy_eV": {"r²SCAN": -3.6, "HSE06": -3.57, "DD-PBE0": -4.1, "HISS": -4.14, "HSE06, relaxed": -3.6}, "of_which_the_images'_correction_in_r²SCAN_eV": 0.13, "to_add_for_a_free_energy_eV": {"against": "1 bar of F₂", "100 °C": 0.32, "250 °C": 0.44}}], "note_on_the_runs": "A run of rough relaxations has up to four, with the time of all and the steps of the longest.", "run_times": ["rough r²SCAN relaxations of a search, in our DFT code, 13 runs (168 to 169 atoms): 74 to 1,795 s each on 4 vCPUs (AMD EPYC, Intel Xeon).", "relaxations with a learned potential, and not DFT (169 atoms): 7 s on one shared H100.", "r²SCAN relaxation and single point, in our DFT code (169 atoms): 479 s on 8 vCPUs (Intel Xeon).", "single points in HSE06, DD-PBE0, HISS, with the search for lower states, in our DFT code (169 atoms): 48 s on one H100.", "HSE06 relaxation and single point, in our DFT code (169 atoms): 22 s on one H100.", "r²SCAN force constants by finite differences, in our DFT code (169 atoms): 349 s on 8 vCPUs (Intel Xeon).", "the molecule F₂ in each method, with its modes, in our DFT code (2 atoms): 341 s on 8 vCPUs (Intel Xeon).", "r²SCAN force constants by finite differences, in our DFT code (168 atoms): 12 s on one H200.", "rough r²SCAN relaxations of a search, in our DFT code (168 atoms): 8 s on one H200.", "r²SCAN relaxation and single point, in our DFT code (168 atoms): 15 s on one H200.", "single points in HSE06, DD-PBE0, HISS, with the search for lower states, in our DFT code (168 atoms): 44 s on one H200.", "HSE06 relaxation and single point, in our DFT code (168 atoms): 25 s on one H200.", "single points in r²SCAN, HSE06, DD-PBE0, HISS, with the search for lower states, in our DFT code (168 atoms): 123 s on one H200.", "single points in HSE06, with the search for lower states, in our DFT code (168 atoms): 35 s on one H200."]}